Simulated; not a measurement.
{"formula": "AlPSe", "space_group": "P2_1/m", "property": "orbital make-up of the electronic states", "method": {"name": "r²SCAN+rVV10, with Löwdin's projections of the states", "program": "our DFT code", "known_error": "In our tests on 61 crystals, our DFT code and VASP agreed within 0.05 eV on a centre and 1 point on a share nine times in ten, but another choice of orbitals often changes a share by 10 to 60% of itself, and typically moves a centre by 0.1 eV, or by 0.3 for an early metal's d and 0.7 for a metal's p."}, "notes": ["Our DFT code projects the states on free atoms' orbitals, made orthogonal by Löwdin's method, and our own script averages over energy, so counts and shares are approximate.", "A shell's centre is the mean energy of the middle 80% of its filled states, over all its element's atoms, and its marks are the means around their 10% and 90% points. Its count includes its share of the bonds, so a formally empty shell has one too.", "Energies are from the valence-band top, and states are counted down to −17 eV. A shell may have gaps between its marks, so its centre is a mean and needn't be a level. Weight in a distant band can pull a mark far out, and the centre too.", "The shares of the highest filled and the lowest empty state are means over any states that are degenerate with them. Those within 0.3 eV can differ, since a flatter band nearby can outweigh that state.", "The rest of the states lies in shells that aren't named, such as most elements' outer s, or in no orbital, as between the atoms.", "These states are calculated without spin–orbit coupling, which would split Se 4p."], "caution": "The crystal's structure or ground state is in some doubt; see the notes after the results.", "structure": {"cell": {"a": 6.289, "b": 3.584, "c": 6.947, "beta": 106.85}, "sites": [["Al", "2e", 0.1043, 0.25, 0.3665], ["P", "2e", 0.125, 0.25, 0.0374], ["Se", "2e", 0.7285, 0.25, 0.409]], "relaxed_in": "r²SCAN+rVV10", "starting_structure": "a calculated one from the Alexandria database"}, "values": {"filled_shells": {"Al 3p": {"electrons_per_atom": 1.7, "centre_eV": null, "lower_mark_eV": null, "upper_mark_eV": -2.2}, "P 3p": {"electrons_per_atom": 3.5, "centre_eV": -3.06, "lower_mark_eV": null, "upper_mark_eV": -0.8}, "Se 4p": {"electrons_per_atom": 4.5, "centre_eV": -3.46, "lower_mark_eV": -6.0, "upper_mark_eV": -1.9}}, "shares_within_0.3_eV_of_the_valence_band_top_percent": {"P 3p": 68, "Se 4p": 10, "Al 3p": 4, "the rest": 18}, "shares_within_0.3_eV_of_the_conduction_band_bottom_percent": {"P 3p": 62, "Al 3p": 2, "Se 4p": 1, "the rest": 34}, "shares_of_the_highest_filled_state_percent": {"P 3p": 66, "Se 4p": 10, "Al 3p": 5, "the rest": 19}, "shares_of_the_lowest_empty_state_percent": {"P 3p": 61, "Al 3p": 2, "the rest": 37}}, "ground_state": {"method": "r²SCAN+rVV10", "program": "our DFT code", "energy_above_hull_meV_per_atom": 139, "magnetic_order": "none"}, "notes_on_the_results": {"notes": ["Part of Al 3p lies far down, among the s bands, which pull its lower mark down to −13.9 eV, and can pull its centre too, which comes out at −6.57 eV, so neither is given as a value.", "Part of P 3p lies far down, among the s bands, which pull its lower mark down to −7.6 eV, so that isn't given as a value.", "The remaining notes are on the crystal's structure and ground state.", "At its size, the gap in r²SCAN+rVV10 is typically 20 to 40% too narrow, by our tests, and can be under half the real one."]}, "run_times": {"this_property": ["Our DFT code, r²SCAN+rVV10 single point with density of states (6 atoms, 112 k-points, 1,296-point k-mesh for the density of states): 13 s on 16 vCPUs (Intel Xeon)."]}}